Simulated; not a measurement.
{"formula": "LaNi3", "space_group": "R-3m", "property": "optical response and colour of a metal", "method": {"name": "r²SCAN", "program": "dft", "known_error": "In our tests on 21 metals, its reflectance near 633 nm missed the measured one by 4 percentage points in the median, but by 19 to 28 in copper, TiN and AuAl₂, and in an earlier test by 38 in VN."}, "notes": ["The spectrum is that of independent particles, without local fields or spin–orbit coupling. The free electrons' damping isn't calculated, but taken as 0.1 eV. The transitions between bands are smeared by 0.1 eV, and their lifetimes, which would smooth peaks and dips, are left out.", "A reflectance is a flat surface's at normal incidence, and the colour is that of its mirror reflection in daylight. They and ε are means over polarisations. The film is free-standing and has that mean ε, and the sunlight is AM1.5G. The sphere is far smaller than the wavelength, and a value for a range is a mean over photon energy.", "These are the figures of the magnetic order that is given, and can change much with that order. The plasma energy and colour can be far off if the moments are false. r²SCAN misplaces the f levels of La, so the transitions from or to them are unreliable.", "The lowest plasmon is taken as the first energy at which ε₁ rises through zero with an ε₂ under 2, or under 5 if that zero is sharp. The strongest peak of energy loss can lie far higher. Over 8 eV ε₁ often grazes zero, so the plasmon can be many eV wide, and another zero could have counted. Its energy hasn't been tested against measurement."], "caution": "The crystal's structure or ground state is in some doubt; see the notes after the results.", "values": {"unscreened_plasma_energy_of_free_electrons_eV": 2.35, "least_unscreened_plasma_energy_over_polarisations_eV": 2.17, "polarisation_of_plasmon_and_onset": "across c", "lowest_plasmon_eV": 11.18, "interband_onset_eV": null, "reflectance_percent": {"450 nm": 55, "550 nm": 58, "633 nm": 60, "650 nm": 60}, "permittivity_at_633_nm": {"ε1": -2.1, "ε2": 27}, "interband_ε2": {"0.5 eV": 72, "0.75 eV": 50, "1 eV": 53, "1.25 eV": 40, "1.5 eV": 33, "2 eV": 26, "3 eV": 16, "5 eV": 8.7}, "plasmonic_quality_−ε1/ε2_at_633_nm": 0.08, "colour_CIELAB": {"L*": 81, "a*": 2, "b*": 3, "C*": 3}, "sunlight_absorbed_by_an_opaque_piece_percent": 39, "daylight_through_a_10_nm_film_percent": 19, "width_of_hyperbolic_range_eV": 0.0, "absorption_of_a_small_sphere_in_water_um2_per_um3": {"400 to 700 nm": 13, "700 to 1350 nm": 3.8}, "mean_interband_ε2_from_800_to_2500_nm": 48}, "structure": {"cell": {"a": 5.013, "c": 24.851}, "sites": [["La", "3a", 0, 0, 0], ["La", "6c", 0, 0, 0.1378], ["Ni", "3b", 0, 0, 0.5], ["Ni", "6c", 0, 0, 0.3324], ["Ni", "18h", 0.1674, 0.8326, 0.2533]], "relaxed_in": "r²SCAN", "starting_structure": "a measured one from the Crystallography Open Database"}, "ground_state": {"method": "r²SCAN", "program": "dft", "energy_above_hull_meV_per_atom": 7, "magnetic_order": "ferromagnetic", "kind_of_order_is_decided_in_this_method": false}, "notes_on_the_results": {"notes": ["The free electrons' plasma energy is 2.35 eV (2.4 across c and 2.2 along c). The plasmon is given for light polarised across c, where the crystal conducts best. That polarisation's ε₁ first rises through zero at 0.35 eV, but with an ε₂ of 98 that is too damped to count as a plasmon. The lowest zero that is sharp, or has little loss, is the plasmon at 11.18 eV.", "For light polarised across c, the ε₂ of the transitions between bands is already over 1 at 0.3 eV, the lowest energy that is looked at, so no onset is given. A clear window, in which it stays under 1 just above the plasmon, is looked for only where the plasmon lies under 5 eV.", "The absorption of a small sphere of it in water has no strong, clear peak between 0.5 and 5 eV, but rises to 62 μm² per μm³ by 5 eV. The sphere's plasmon needs ε₁ near −3.5 and a small ε₂.", "From 1.01 eV to 1.95 eV, ε₁ is negative for one polarisation and positive for another, and that is the widest of several such stretches. But to count as hyperbolic it has to be larger in size than ε₂ in both, and no such range is 0.05 eV wide. Within that stretch it comes nearest at 1.11 eV, where ε is 9.7 + 42i across c and −14 + 57i along c.", "The remaining notes are on the crystal's structure and ground state.", "The magnetic order is undecided, since the lowest states are too close to rank with confidence. DFT often gives a metal weak moments that the real one lacks, so this one's may not be real."]}, "run_times": {"this_property": ["r²SCAN single point with independent-particle optics (12 atoms, 512 k-points, 137 empty bands, spin-polarised): 68 min on 16 vCPUs (AMD EPYC)."]}}